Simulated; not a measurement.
{"formula": "Eu5Mn2O12", "space_group": "C2/m", "property": "magnetic ground state among collinear orders", "method": {"name": "r²SCAN", "program": "dft", "known_error": "On oxides and halides that come out as metals without a U in our tests, it told rightly whether a magnet has a net moment or is an antiferromagnet in 25 of 44, and gave moments to 32 of 38 that have no magnetic order. Its competing phases and elements may have used any of our builds. Put on one zero, their energies agreed within 0.13 meV per atom in nine of ten, but about one magnetic run in fifty ended in another state."}, "notes": ["The moments are spins alone, and a site's is that within a sphere whose radius is about 0.4 of its atom's shortest bond.", "A label such as Eu1 counts that element's sites, in the structure's order.", "The polarisation is averaged over about 0.1 eV.", "r²SCAN can make the volume of a compound of divalent Eu 5% too small. It also binds trivalent Eu too weakly, by about 0.6 eV for each Eu atom beyond its usual error, in our test against measurement.", "r²SCAN can give a metal moments that are too large, or that the real one lacks, and can choose the wrong order."], "caution": "Some of these results are doubtful; see the notes after them.", "values": {"magnetic_order": "ferromagnetic", "kind_of_order_is_decided_in_this_method": true, "net_moment_μB_per_formula_unit": 35.0, "magnetisation_T": 1.63, "site_moments_μB": {"Eu1": 5.96, "Eu2": 5.92, "Eu3": 5.91, "Mn": 2.47, "O3": -0.18, "O4": -0.11}, "spin_polarisation_at_fermi_level_percent": 100, "whole_band_gap_of_the_insulating_spin_eV": 2.73, "list_of_orders": [{"order": "parallel spins", "energy_meV_per_magnetic_atom": 0}, {"order": "spins opposed in none of the Mn–Mn pairs at 2.78 Å, none at 6.21 Å, all of the Eu1–Eu3 pairs at 3.68 Å and none of the Eu3–Mn pairs at 3.29 Å", "energy_meV_per_magnetic_atom": 13.4}, {"order": "spins opposed in all of the Mn–Mn pairs at 2.78 Å, all at 6.21 Å, none of the Eu1–Eu3 pairs at 3.68 Å and half of the Eu3–Mn pairs at 3.29 Å", "energy_meV_per_magnetic_atom": 17.1}, {"order": "Eu opposed to Mn (spins opposed in none of the Mn–Mn pairs at 2.78 Å, none at 6.21 Å, none of the Eu1–Eu3 pairs at 3.68 Å and all of the Eu3–Mn pairs at 3.29 Å)", "energy_meV_per_magnetic_atom": 21}]}, "structure": {"cell": {"a": 12.42, "b": 5.74, "c": 7.342, "beta": 107.14}, "sites": [["Eu", "2a", 0, 0, 0], ["Eu", "4i", 0.3093, 0, 0.6618], ["Eu", "4i", 0.31, 0, 0.1479], ["Mn", "4h", 0, 0.2422, 0.5], ["O", "4i", 0.0001, 0, 0.6718], ["O", "4i", 0.4996, 0, 0.6738], ["O", "8j", 0.1533, 0.2487, 0.0762], ["O", "8j", 0.1584, 0.2598, 0.5794]], "relaxed_in": "r²SCAN", "starting_structure": "a guess, made by putting other elements into another crystal's structure, and relaxing or resizing it with learned potentials"}, "ground_state": {"method": "r²SCAN", "program": "dft", "energy_above_hull_meV_per_atom": 0}, "notes_on_the_results": {"notes": ["By their coarse meshes of k-points, the list's energies can be several meV off.", "Its Eu has a moment of about 6 μB, which marks it as trivalent, or nearly so. The real trivalent ion has no moment in its ground state, since its orbital moment, which is left out here, cancels its spin. r²SCAN also puts its one empty majority-spin 4f level at or just above the Fermi level, which closes any real gap or makes it far too narrow.", "This is the lowest state found from 44 collinear starts. The list's distances and energies, per Eu or Mn atom, are from rougher runs with fewer k-points, on the structure relaxed from parallel spins. With the two compared states relaxed and with the full k-points, the best other state lies 12.4 meV per Eu or Mn atom higher. The list leaves out further states, from +19.2 up.", "It is a half-metal, with its gap in the minority spin. r²SCAN puts europium's filled 4f states too high, which often closes a gap, and then makes its magnetic order and spin polarisation unreliable. In that functional the crystal's electrons nearly fill whole bands, so the real one may well be a semiconductor."]}}